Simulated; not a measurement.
{"formula": "MgMo2O7", "space_group": "P2_1/c", "property": "relaxed structure and formation energy", "method": {"name": "r²SCAN", "program": "dft", "known_error": "On oxides and halides in our tests, it missed measured formation enthalpies by 0.07 eV per atom and volumes by 1% on average. Its competing phases and elements may have used one too. Put on one zero, their energies agreed within 0.13 meV per atom in nine of ten, but about one magnetic run in fifty ended in another state."}, "notes": ["A learned potential took the relaxation's first steps, and DFT finished it. No distortion of lower symmetry was looked for, except any that an order of spins or orbitals brings, so the crystal may be unstable against one.", "The hull is built from a list of measured and predicted phases of these elements, in the same method. Most of those were relaxed by a learned potential and then loosely by DFT, which in a few left the potential's cell as it was.", "In our tests the cohesive energies of 22 transition metals missed by 0.4 eV per atom on average, and a compound carries its elements' errors in proportion.", "A label such as Mo1 counts that element's sites, in the structure's order.", "The formation energy is relative to hcp Mg, bcc Mo and O₂ molecules.", "In a wide-gap oxide of Ti, V, Nb, Ta, Mo or W, the gap in r²SCAN is typically 0 to 15% below the measured edge of absorption, by our tests."], "values": {"formation_energy_eV_per_atom": -2.317, "energy_above_hull_meV_per_atom": 6, "cohesive_energy_eV_per_atom": 5.6, "band_gap_eV": 4.05, "gap_is_direct": true, "least_direct_gap_eV": 4.05, "density_g_per_cm3": 3.44, "volume_Å3_per_atom": 15.83, "magnetic_order": "none", "dimensions_of_bonding": 3, "is_polar": false, "nearest_neighbours_Å": {"Mo–O": 1.7, "Mg–O": 2.03}, "neighbours": {"Mg": "6 O at 2.03 to 2.11 Å [MgO₆ octahedron, angles 82 to 97°]", "Mo1 and Mo2": "4 O at 1.70 to 1.89 Å [MoO₄ tetrahedron, uneven bonds, angles 107 to 115°]", "O1, O3, O4 and O5": "1 Mo at 1.73 to 1.75 Å and 1 Mg at 2.03 to 2.06 Å", "O2": "1 Mo at 1.78 Å and 2 Mg at 2.08 and 2.11 Å", "O6": "1 Mo at 1.70 Å", "O7": "2 Mo at 1.87 and 1.89 Å (161° apart)"}, "shortest_distances_of_other_pairs_Å": {"Mg–Mg": 3.17, "Mg–Mo": 3.38, "Mo–Mo": 3.7}, "lowest_mixture_of_other_formulas": [{"formula": "MgMoO4", "space_group": "C2/m", "share_of_atoms": 0.6, "formation_energy_eV_per_atom": -2.492, "structure_is_from": "the Materials Project"}, {"formula": "MoO3", "space_group": "P2_1/c", "share_of_atoms": 0.4, "formation_energy_eV_per_atom": -2.069, "structure_is_from": "the Materials Project"}], "energy_above_that_mixture_meV_per_atom": 6}, "measured": ["Measured at an unlisted temperature: a = 8.111 Å, b = 5.700 Å, c = 15.002 Å and β = 115.26° (Stadnicka et al., Acta Crystallographica B 33, 3859, 1977; COD 2106441). The relaxed volume is 1.0% larger. In the measured cell, the relaxed fractional coordinates put every atom within 0.03 Å of its measured place.", "Measured: volume 15.68 Å³/atom (diffraction)."], "structure": {"cell": {"a": 8.139, "b": 5.708, "c": 15.038, "beta": 114.98}, "sites": [["Mg", "4e", 0.0145, 0.1271, 0.41], ["Mo", "4e", 0.2469, 0.626, 0.3633], ["Mo", "4e", 0.2914, 0.1341, 0.1276], ["O", "4e", 0.1102, 0.6133, 0.2388], ["O", "4e", 0.1392, 0.1341, 0.5651], ["O", "4e", 0.1767, 0.6301, 0.5966], ["O", "4e", 0.1945, 0.1088, 0.9216], ["O", "4e", 0.1975, 0.6194, 0.909], ["O", "4e", 0.3533, 0.1754, 0.2495], ["O", "4e", 0.4929, 0.6273, 0.3907]], "relaxed_in": "r²SCAN", "before_relaxation": {"source": "a measured one from the Crystallography Open Database", "space_group": "P2_1/c", "cell": {"a": 8.111, "b": 5.7, "c": 15.002, "beta": 115.26}, "sites": [["Mg", "4e", 0.0155, 0.1265, 0.4103], ["Mo", "4e", 0.2474, 0.626, 0.3638], ["Mo", "4e", 0.2926, 0.134, 0.1287], ["O", "4e", 0.109, 0.6133, 0.2392], ["O", "4e", 0.1381, 0.1354, 0.5665], ["O", "4e", 0.1792, 0.6312, 0.5979], ["O", "4e", 0.1955, 0.1087, 0.922], ["O", "4e", 0.2005, 0.6195, 0.9102], ["O", "4e", 0.3548, 0.1777, 0.2514], ["O", "4e", 0.4931, 0.6245, 0.3906]]}}, "notes_on_the_results": {"notes": ["Through its 6 O, Mg shares an edge with 1 Mg, and corners with 6 Mo. Through its 4 O, each Mo shares corners with 3 Mg and 1 Mo (Mo–O–Mo 161°).", "The MoO₃ in the mixture lies 28 meV per atom below a measured form, which is in space group Pnma (COD 9014987).", "Another structure of this formula, one from our own calculations in space group R-3m, lies 15 meV per atom above the crystal.", "The relaxed crystal is itself among the listed phases, one from the Materials Project, and the Materials Project or the COD lists a sample in its space group.", "No moments survive from a start with parallel spins.", "The band gap is direct, at a point near k = (0.5, 0.26, −0.01). The valence bands are as high at a point near k = (0.07, 0.29, −0.05), to within 0.01 eV. Here k is in the reciprocal axes of the conventional cell."]}, "run_times": {"relaxation_and_ground_state": ["The learned potential PET-MAD, first guess at the structure, which DFT may not use (40 atoms): 14 s on 4 vCPUs (Intel Xeon).", "r²SCAN single point, 2 runs (40 atoms): 13 s (18 k-points, spin-polarised) and 18 s (72 k-points) on 16 vCPUs (AMD EPYC).", "r²SCAN relaxation (40 atoms, 18 k-points, 5 steps): 16 s on 16 vCPUs (AMD EPYC).", "r²SCAN single point with band energies, 3 runs (40 atoms, 18 k-points): from 16 s (bands at 30 k-points) to 23 s (bands at 44 k-points) on 16 vCPUs (AMD EPYC), summing to 56 s.", "Together these used 28 vCPU-minutes."]}}